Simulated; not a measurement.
{"formula": "K2TiSi6O15", "space_group": "Cc", "property": "Bader charges", "method": {"name": "r²SCAN, with Bader's analysis of the density", "program": "our DFT code", "known_error": "In our tests on over 100 crystals, our DFT code's and VASP's mean charges of an element differed by 0.01 e in the median, and by about 0.3 e at most, in perchlorates, where our DFT code's match a calculation with all the electrons."}, "notes": ["Sites are numbered by element in the order of the structure's list, and are given only where an element's atoms differ by 0.05 e or more.", "A Bader charge is not an oxidation state: in a salt it's usually smaller, and in an alloy it also counts how the atoms share the space.", "Our own script averages the atoms' charges, and gives any maximum of the density on a bond between two like atoms of a non-metal or metalloid to those atoms.", "The remaining notes are on the crystal's structure and ground state.", "In a wide-gap oxide of Ti, V, Nb, Ta, Mo or W, the gap in r²SCAN is typically 0 to 15% below the measured edge of absorption, by our tests."], "structure": {"cell": {"a": 12.581, "b": 7.247, "c": 15.161, "beta": 106.51}, "sites": [["K", "4a", 0, 0.0631, 0], ["K", "4a", 0.0366, 0.3203, 0.3127], ["Ti", "4a", 0.2907, 0.252, 0.8847], ["Si", "4a", 0.0562, 0.2223, 0.7302], ["Si", "4a", 0.2246, 0.0424, 0.2177], ["Si", "4a", 0.2242, 0.4835, 0.5458], ["Si", "4a", 0.2672, 0.0692, 0.5283], ["Si", "4a", 0.3301, 0.4099, 0.25], ["Si", "4a", 0.4927, 0.0493, 0.0413], ["O", "4a", 0.0355, 0.3304, 0.6338], ["O", "4a", 0.0955, 0.0126, 0.7123], ["O", "4a", 0.0994, 0.431, 0.0312], ["O", "4a", 0.1455, 0.3281, 0.8103], ["O", "4a", 0.2052, 0.2683, 0.5117], ["O", "4a", 0.2245, 0.0511, 0.9372], ["O", "4a", 0.2352, 0.0348, 0.1128], ["O", "4a", 0.2336, 0.2582, 0.2506], ["O", "4a", 0.2905, 0.4089, 0.9875], ["O", "4a", 0.2924, 0.4772, 0.6539], ["O", "4a", 0.3088, 0.0934, 0.785], ["O", "4a", 0.3607, 0.4545, 0.8359], ["O", "4a", 0.402, 0.1033, 0.5552], ["O", "4a", 0.4423, 0.1763, 0.9538], ["O", "4a", 0.4397, 0.2873, 0.2542]], "relaxed_in": "r²SCAN", "starting_structure": "a measured one from the Crystallography Open Database"}, "values": {"mean_charges_e": {"K": 0.9, "Ti": 2.46, "Si": 3.34, "O": -1.62}, "charges_of_unlike_sites_e": {"O1": -1.7, "O2": -1.69, "O3": -1.68, "O4": -1.5, "O5": -1.69, "O6": -1.51, "O7": -1.69, "O8": -1.68, "O9": -1.51, "O10": -1.69, "O11": -1.52, "O12": -1.52, "O13": -1.69, "O14": -1.53, "O15": -1.69}, "mean_basin_volumes_Å3": {"K": 21.5, "Ti": 6.7, "Si": 2.8, "O": 17.4}}, "ground_state": {"method": "r²SCAN", "program": "our DFT code", "energy_above_hull_meV_per_atom": 0, "magnetic_order": "none"}, "run_times": {"this_property": ["Our DFT code, r²SCAN single point with Bader charges (48 atoms, 64 k-points): 45 s on 16 vCPUs (AMD EPYC)."]}}